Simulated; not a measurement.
{"formula": "Rh2SiAs", "space_group": "Pmn2_1", "property": "optical response and colour of a metal", "method": {"name": "r²SCAN", "program": "dft", "known_error": "In our tests on 21 metals, its reflectance near 633 nm missed the measured one by 4 percentage points in the median, but by 19 to 28 in copper, TiN and AuAl₂, and in an earlier test by 38 in VN."}, "notes": ["The spectrum is that of independent particles, without local fields or spin–orbit coupling. The free electrons' damping isn't calculated, but taken as 0.1 eV. The transitions between bands are smeared by 0.1 eV, and their lifetimes, which would smooth peaks and dips, are left out.", "A reflectance is a flat surface's at normal incidence, and the colour is that of its mirror reflection in daylight. They and ε are means over polarisations. The film is free-standing and has that mean ε, and the sunlight is AM1.5G. The sphere is far smaller than the wavelength, and a value for a range is a mean over photon energy.", "The lowest plasmon is taken as the first energy at which ε₁ rises through zero with an ε₂ under 2, or under 5 if that zero is sharp. The strongest peak of energy loss can lie far higher. Over 8 eV ε₁ often grazes zero, so the plasmon can be many eV wide, and another zero could have counted. Its energy hasn't been tested against measurement."], "values": {"unscreened_plasma_energy_of_free_electrons_eV": 3.62, "least_unscreened_plasma_energy_over_polarisations_eV": 2.42, "polarisation_of_plasmon_and_onset": "along a", "lowest_plasmon_eV": 20.33, "interband_onset_eV": null, "reflectance_percent": {"450 nm": 46, "550 nm": 49, "633 nm": 48, "650 nm": 47}, "permittivity_at_633_nm": {"ε1": 16, "ε2": 18}, "interband_ε2": {"0.5 eV": 4.0, "0.75 eV": 4.2, "1 eV": 9.2, "1.25 eV": 12, "1.5 eV": 15, "2 eV": 19, "3 eV": 17, "5 eV": 11}, "colour_CIELAB": {"L*": 75, "a*": -2, "b*": 2, "C*": 3}, "sunlight_absorbed_by_an_opaque_piece_percent": 53, "daylight_through_a_10_nm_film_percent": 22, "width_of_hyperbolic_range_eV": 0.17, "absorption_of_a_small_sphere_in_water_um2_per_um3": {"400 to 700 nm": 9.4, "700 to 1350 nm": 3.3}, "mean_interband_ε2_from_800_to_2500_nm": 8.8}, "structure": {"cell": {"a": 3.508, "b": 5.496, "c": 6.099}, "sites": [["Rh", "2a", 0, 0.2471, 0], ["Rh", "2a", 0, 0.7556, 0.1006], ["Si", "2a", 0, 0.0563, 0.3847], ["As", "2a", 0, 0.5702, 0.7261]], "relaxed_in": "r²SCAN", "starting_structure": "a calculated one from the Open Quantum Materials Database"}, "ground_state": {"method": "r²SCAN", "program": "dft", "energy_above_hull_meV_per_atom": 40, "magnetic_order": "none"}, "notes_on_the_results": {"notes": ["The free electrons' plasma energy is 3.62 eV (4.9 along a, 2.4 along b and 3.2 along c). The plasmon is given for light polarised along a, where the crystal conducts best. That polarisation's ε₁ first rises through zero at 0.91 eV, but with an ε₂ of 7.1 that is too damped to count as a plasmon. The lowest zero that is sharp, or has little loss, is the plasmon at 20.33 eV.", "Up to 8 eV, the mean ε₂ of the transitions between bands has a local peak of 20 at 2.2 eV. For light polarised along a, the ε₂ of the transitions between bands is already over 1 at 0.3 eV, the lowest energy that is looked at, so no onset is given. A clear window, in which it stays under 1 just above the plasmon, is looked for only where the plasmon lies under 5 eV.", "At 633 nm, depending on the polarisation, it reflects 45% along a, 45% along b and 54% along c, a contrast of 9 points.", "Between 0.5 and 5 eV, a small sphere of it in water absorbs with its most prominent peak at 0.87 eV, where its cross-section for each volume is 5.4 μm² per μm³ and ε is −3.2 + 6.9i for the polarisation that absorbs most. By 5 eV that cross-section has risen further, to 41. The sphere's plasmon needs ε₁ near −3.5 and a small ε₂.", "From 0.65 eV to 0.82 eV the crystal is hyperbolic: ε₁ is negative for one polarisation and positive for another, and in both larger in size than ε₂. The loss matters least at 0.72 eV, where ε is −19 + 8.2i along a, 7.5 + 3.3i along b and 15 + 10i along c. Its lower end is set by the positive ε₁, and just beyond it ε is 9.6 + 9.9i along c. Its upper end is set by the negative ε₁, and just beyond it ε is −6.8 + 6.9i along a."]}, "run_times": {"this_property": ["r²SCAN single point with independent-particle optics (8 atoms, 504 k-points, 252-point k-mesh for the optics, 111 bands, k·p interpolation between the k-points): 2.3 min on 4 vCPUs (Intel Xeon)."]}}